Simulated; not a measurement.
{"formula": "CsLiOs2O8", "space_group": "C2/m", "property": "band gap", "method": {"name": "HSE06, without phonons or spin–orbit coupling", "program": "dft", "known_error": "We have no test on such magnets, and in our tests on 44 magnetic insulators of 3d metals HSE06 missed the measured gap by 0.7 eV on average."}, "notes": ["Whether the gap is direct is judged in the zone of the magnetic cell, which is twice as large as the crystal's primitive cell and folds its bands.", "In our tests on eight semiconductors of Ru or Ir, HSE06's gaps were 0.3 eV wider than measured on average, and r²SCAN's were the nearer in six.", "Spin–orbit coupling, which is left out, may change this gap.", "An atomic sphere holds only a third to three quarters of a 4d or 5d ion's spin.", "The remaining notes are on the crystal's structure and ground state.", "r²SCAN can choose the wrong magnetic order, or give one to a crystal that really has none."], "caution": "Some of these results are doubtful; see the notes after them.", "values": {"band_gap_eV": 1.76, "gap_type": "direct", "least_direct_gap_eV": 1.76, "band_gap_with_spin_orbit_eV": null, "sizes_of_the_largest_moments_within_atomic_spheres_μB": {"Os": 0.3, "O": 0.1}}, "structure": {"cell": {"a": 8.433, "b": 5.96, "c": 8.622, "beta": 96.85}, "sites": [["Cs", "2a", 0, 0, 0], ["Li", "2c", 0, 0, 0.5], ["Os", "4i", 0.3879, 0, 0.6919], ["O", "4i", 0.2446, 0, 0.5309], ["O", "4i", 0.3353, 0, 0.8814], ["O", "8j", 0.007, 0.2494, 0.3198]], "relaxed_in": "r²SCAN", "starting_structure": "a calculated one from the Alexandria database"}, "ground_state": {"method": "r²SCAN", "program": "dft", "energy_above_hull_meV_per_atom": 26, "band_gap_eV": 0.5, "band_gap_with_spin_orbit_eV": 0.49, "magnetic_order": "antiferromagnetic"}, "notes_on_the_results": {"notes": ["HSE06 can hold up moments and open a false gap in a compound of a 4d or 5d metal that is really a metal, as many ruthenates and molybdates are.", "HSE06 with spin–orbit coupling isn't set up here for magnets. The change that the coupling makes in r²SCAN would leave a gap of 1.75 eV, but what it does to this partly filled shell there needn't hold in HSE06."]}, "run_times": {"this_property": ["HSE06 single point with band energies (24 atoms, 16 k-points, bands at 4 k-points, spin-polarised): 94 s on 16 vCPUs (Intel Xeon)."]}}